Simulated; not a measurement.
{"formula": "La2Ag2GeSi", "space_group": "P-6m2", "property": "optical response and colour of a metal", "method": {"name": "r²SCAN", "program": "dft", "known_error": "In our tests on 21 metals, its reflectance near 633 nm missed the measured one by 4 percentage points in the median, but by 19 to 28 in copper, TiN and AuAl₂, and in an earlier test by 38 in VN."}, "notes": ["The spectrum is that of independent particles, without local fields or spin–orbit coupling. The free electrons' damping isn't calculated, but taken as 0.1 eV. The transitions between bands are smeared by 0.1 eV, and their lifetimes, which would smooth peaks and dips, are left out.", "A reflectance is a flat surface's at normal incidence, and the colour is that of its mirror reflection in daylight. They and ε are means over polarisations. The film is free-standing and has that mean ε, and the sunlight is AM1.5G. The sphere is far smaller than the wavelength, and a value for a range is a mean over photon energy.", "r²SCAN puts the filled d bands of Ag too high, so any transitions from them begin too low, in a true metal by some tenths of an eV. r²SCAN misplaces the f levels of La, so the transitions from or to them are unreliable.", "The lowest plasmon is taken as the first energy at which ε₁ rises through zero with an ε₂ under 2, or under 5 if that zero is sharp. The strongest peak of energy loss can lie far higher. Over 8 eV ε₁ often grazes zero, so the plasmon can be many eV wide, and another zero could have counted. Its energy hasn't been tested against measurement."], "values": {"unscreened_plasma_energy_of_free_electrons_eV": 1.82, "least_unscreened_plasma_energy_over_polarisations_eV": 0.94, "polarisation_of_plasmon_and_onset": "across c", "lowest_plasmon_eV": 12.69, "interband_onset_eV": null, "reflectance_percent": {"450 nm": 42, "550 nm": 43, "633 nm": 49, "650 nm": 51}, "permittivity_at_633_nm": {"ε1": 0.22, "ε2": 16}, "interband_ε2": {"0.5 eV": 4.2, "0.75 eV": 6.0, "1 eV": 26, "1.25 eV": 36, "1.5 eV": 25, "2 eV": 15, "3 eV": 11, "5 eV": 8.2}, "colour_CIELAB": {"L*": 72, "a*": 4, "b*": 2, "C*": 4}, "sunlight_absorbed_by_an_opaque_piece_percent": 50, "daylight_through_a_10_nm_film_percent": 33, "width_of_hyperbolic_range_eV": 0.0, "absorption_of_a_small_sphere_in_water_um2_per_um3": {"400 to 700 nm": 17, "700 to 1350 nm": 4.3}, "mean_interband_ε2_from_800_to_2500_nm": 21}, "structure": {"cell": {"a": 4.507, "c": 8.166}, "sites": [["La", "2g", 0, 0, 0.2493], ["Ag", "1c", "1/3", "2/3", 0], ["Ag", "1f", "2/3", "1/3", 0.5], ["Ge", "1d", "1/3", "2/3", 0.5], ["Si", "1e", "2/3", "1/3", 0]], "relaxed_in": "r²SCAN", "starting_structure": "a calculated one from the Open Quantum Materials Database"}, "ground_state": {"method": "r²SCAN", "program": "dft", "energy_above_hull_meV_per_atom": 4, "magnetic_order": "none"}, "notes_on_the_results": {"notes": ["The free electrons' plasma energy is 1.82 eV (2.1 across c and 0.9 along c). The plasmon is given for light polarised across c, where the crystal conducts best. That polarisation's ε₁ first rises through zero at 0.41 eV, but with an ε₂ of 10 that is too damped to count as a plasmon. The lowest zero that is sharp, or has little loss, is the plasmon at 12.69 eV.", "Up to 8 eV, the mean ε₂ of the transitions between bands has local peaks of 39 at 1.2 eV and 3.8 at 7.4 eV. For light polarised across c, the ε₂ of the transitions between bands is already over 1 at 0.3 eV, the lowest energy that is looked at, so no onset is given. A clear window, in which it stays under 1 just above the plasmon, is looked for only where the plasmon lies under 5 eV.", "At 633 nm, by axis, ε is −0.11 + 16i across c and 0.86 + 14i along c. Depending on the polarisation, it reflects 50% across c and 47% along c, a contrast of 3 points.", "The absorption of a small sphere of it in water has no strong, clear peak between 0.5 and 5 eV, but rises to 58 μm² per μm³ by 5 eV. The sphere's plasmon needs ε₁ near −3.5 and a small ε₂.", "From 4.23 eV to 5.18 eV, ε₁ is negative for one polarisation and positive for another, and that is the widest of several such stretches. But to count as hyperbolic it has to be larger in size than ε₂ in both, and no such range is 0.05 eV wide. Within that stretch it comes nearest at 4.96 eV, where ε is 1.5 + 8.9i across c and −2.8 + 6.2i along c."]}, "run_times": {"this_property": ["r²SCAN single point with independent-particle optics (6 atoms, 600 k-points, 105 bands, k·p interpolation between the k-points): 81 s on 4 vCPUs (AMD EPYC)."]}}